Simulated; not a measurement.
{"formula": "Ag3PO4", "space_group": "C2/c", "property": "electric field gradients and quadrupole couplings", "method": {"name": "r²SCAN", "program": "dft", "known_error": "In our tests on 74 crystals, 83 quadrupole couplings of various elements lay typically 10% from the measured ones, and within 25% four times in five, though small ones can be far off."}, "notes": ["The gradients are for atoms at rest. Vzz is the tensor's principal value of largest size. A coupling is the size of eQVzz/h, for the isotope's tabulated quadrupole moment Q (Stone, IAEA, INDC(NDS)-0833, 2021). A site's number counts its element's sites in the structure's order.", "The remaining notes are on the crystal's structure and ground state.", "r²SCAN puts Cu's and Ag's filled d levels too high, so such a compound's gap is typically 0.8 to 1.5 eV too narrow, and can close."], "structure": {"cell": {"a": 9.996, "b": 4.942, "c": 9.988, "beta": 116.16}, "sites": [["Ag", "4a", 0, 0, 0], ["Ag", "8f", 0.2369, 0.447, 0.0955], ["P", "4e", 0, 0.5084, 0.25], ["O", "8f", 0.084, 0.3278, 0.389], ["O", "8f", 0.1124, 0.312, 0.7224]], "relaxed_in": "r²SCAN", "starting_structure": "a guess, made by putting other elements into another crystal's structure, and relaxing or resizing it with learned potentials"}, "values": {"sites": {"Ag1": {"Vzz_1e21_V_per_m2": 15.5, "asymmetry": 0.3}, "Ag2": {"Vzz_1e21_V_per_m2": -10.7, "asymmetry": 0.44}, "P": {"Vzz_1e21_V_per_m2": -0.32, "asymmetry": 0.67}, "O1": {"Vzz_1e21_V_per_m2": 8.68, "asymmetry": 0.46, "Vzz_axis": "towards a neighbouring P", "isotope": "17O", "quadrupole_coupling_size_MHz": 5.37, "highest_NQR_line_MHz": 1.55}, "O2": {"Vzz_1e21_V_per_m2": 7.97, "asymmetry": 0.48, "Vzz_axis": "towards a neighbouring P", "isotope": "17O", "quadrupole_coupling_size_MHz": 4.94, "highest_NQR_line_MHz": 1.42}}}, "ground_state": {"method": "r²SCAN", "program": "dft", "energy_above_hull_meV_per_atom": 0, "magnetic_order": "none"}, "notes_on_the_results": {"notes": ["By Löwdin's projections, O1's p orbital along the axis of Vzz holds 1.57 electrons, and the two across it 1.79 each on average; O2's p orbital along the axis of Vzz holds 1.57 electrons, and the two across it 1.78 each on average. These counts move charge from anions to cations, so they compare only between sites with like neighbours, and to about 0.03 electron. In our tests such counts followed large changes of a gradient, but not always those of about 10%."]}, "run_times": {"this_property": ["r²SCAN single point with electric field gradients (16 atoms, 192 k-points): 8 s on 16 vCPUs (Intel Xeon).", "r²SCAN single point (16 atoms, 192 k-points): 13 s on 16 vCPUs (Intel Xeon).", "Together these used 5.6 vCPU-minutes."]}}